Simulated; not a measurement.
{"formula": "MnFeRh6", "space_group": "P4/mmm", "property": "plasma frequency and Fermi velocity", "method": {"name": "r²SCAN", "program": "The DFT code and BoltzTraP2 26.3.1", "known_error": "In our tests on 28 metals, its plasma frequencies missed the measured ones by 13% in the median and were mostly too high, most of all in the magnets Fe and FeSn, at 1.7 and 2.6 times the measured."}, "notes": ["BoltzTraP2 interpolated the bands from 1105 irreducible k-points. The sums over the Fermi surface are at 300 K, without spin–orbit coupling. The plasma frequency is Drude's, unscreened. All electrons are taken to have one mean free path λ, which isn't calculated. Correlations that make electrons heavier are left out.", "These are the figures of the magnetic order that is given, and can change much with that order.", "The remaining notes are on the crystal's structure and ground state.", "r²SCAN puts the magnetic metals Cr, Fe and Co too low in energy beside many of their compounds, so one that has been made can seem unstable, most of all where that element is among its competing phases.", "r²SCAN can give a metal moments that are too large, or that the real one lacks, and can choose the wrong order."], "values": {"plasma_frequency_eV": 5.0, "rms_fermi_velocity_1e5_m_per_s": 3.9, "resistivity_times_mean_free_path_1e-16_ohm_m2": 8.38, "lowest_plasma_frequency_eV": 4.62, "highest_plasma_frequency_eV": 5.18, "resistivity_times_mean_free_path_along_best_axis_1e-16_ohm_m2": 8.04, "resistivity_times_mean_free_path_along_worst_axis_1e-16_ohm_m2": 9.15, "spin_polarisation_of_current_percent": -7}, "structure": {"cell": {"a": 3.786, "c": 7.584}, "sites": [["Mn", "1a", 0, 0, 0], ["Fe", "1b", 0, 0, 0.5], ["Rh", "1c", 0.5, 0.5, 0], ["Rh", "1d", 0.5, 0.5, 0.5], ["Rh", "4i", 0, 0.5, 0.253]], "relaxed_in": "r²SCAN", "starting_structure": "a calculated one from the Alexandria database"}, "ground_state": {"method": "r²SCAN", "program": "dft", "energy_above_hull_meV_per_atom": 20, "magnetic_order": "ferrimagnetic"}, "notes_on_the_results": {"notes": ["The plasma frequency is 5.18 eV in the ab plane and 4.62 along c, with a root mean square of 5.00.", "The resistivity times λ is 8.04 × 10⁻¹⁶ Ω m² in the ab plane and 9.15 along c, with a harmonic mean of 8.38.", "The mean plasma frequency is 3.41 eV for the majority spin and 3.66 eV for the minority spin, which add in squares. In these sums the two spins have 0.32 and 0.53 states per eV and atom, with root-mean-square velocities of 4.31 and 3.63 × 10⁵ m/s. With one relaxation time, the current's spin polarisation is 7%, in favour of the minority spin."]}, "run_times": {"this_property": ["r²SCAN single point with band energies, 9 runs (8 atoms, 810 k-points, spin-polarised): from 11 s (bands at 75 k-points) to 28 s (bands at 320 k-points) on 16 vCPUs (AMD EPYC), summing to 2.7 min.", "BoltzTraP2, band interpolation and Boltzmann transport, 4 runs (8 atoms): from 6 s (21 bands, 75 irreducible k-points) to 17 s (24 bands, 1,105 irreducible k-points) on 4 vCPUs (Intel Xeon), summing to 43 s.", "Together these used 46 vCPU-minutes."]}}